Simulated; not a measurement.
{"formula": "Sc4SiBr6", "space_group": "Pbam", "property": "relaxed structure and formation energy", "method": {"name": "r²SCAN+rVV10", "program": "dft", "known_error": "On compounds with a large volume per atom in our tests, it missed measured formation enthalpies by 0.06 eV per atom and volumes by 1.7% on average. Its competing phases and elements may have used any of our builds. Put on one zero, their energies agreed within 0.13 meV per atom in nine of ten, but about one magnetic run in fifty ended in another state."}, "notes": ["A learned potential took the relaxation's first steps, and DFT finished it. No distortion of lower symmetry was looked for, except any that an order of spins or orbitals brings, so the crystal may be unstable against one.", "The hull is built from a list of measured and predicted phases of these elements, in the same method. Most of those were relaxed by a learned potential and then loosely by DFT, which in a few left the potential's cell as it was.", "In our tests the cohesive energies of 22 transition metals missed by 0.4 eV per atom on average, and a compound carries its elements' errors in proportion.", "The states at the Fermi level are averaged over about 0.1 eV.", "A label such as Sc1 counts that element's sites, in the structure's order.", "Our list of phases has no other structure of this formula, so none was compared."], "caution": "Some of these results are doubtful; see the notes after them.", "values": {"formation_energy_eV_per_atom": -1.663, "energy_above_hull_meV_per_atom": 0, "cohesive_energy_eV_per_atom": 4.44, "band_gap_eV": 0.0, "states_at_fermi_level_per_eV_per_atom": 0.38, "unenhanced_sommerfeld_coefficient_mJ_per_K2_per_mol_of_atoms": 0.88, "density_g_per_cm3": 3.65, "volume_Å3_per_atom": 28.41, "magnetic_order": "none", "list_of_orders": [{"order": "parallel spins", "energy_meV_per_magnetic_atom": -0.6}, {"order": "no moments", "energy_meV_per_magnetic_atom": 0}], "dimensions_of_bonding": 3, "is_polar": false, "nearest_neighbours_Å": {"Sc–Si": 2.55, "Sc–Br": 2.73}, "neighbours": {"Sc1": "1 Si at 2.55 Å and 5 Br (2 at 2.73, 2 at 2.74 and 1 at 2.81 Å)", "Sc2": "2 Si at 2.61 Å and 4 Br (2 at 2.77, 1 at 2.78 and 1 at 2.79 Å)", "Si": "6 Sc (2 at 2.55 and 4 at 2.61 Å) [octahedron, angles 87 to 93°]", "Br1": "3 Sc (2 at 2.77 and 1 at 2.81 Å)", "Br2": "3 Sc (2 at 2.74 and 1 at 2.78 Å)", "Br3": "3 Sc (2 at 2.73 and 1 at 2.79 Å)"}, "shortest_distances_of_other_pairs_Å": {"Sc–Sc": 3.58, "Si–Si": 3.8}, "lowest_mixture_of_other_formulas": [{"formula": "Sc7SiBr12", "space_group": "R-3", "share_of_atoms": 0.909, "formation_energy_eV_per_atom": -1.727, "structure_is_by_analogy": true}, {"formula": "ScSi", "space_group": "Cmcm", "share_of_atoms": 0.091, "formation_energy_eV_per_atom": -0.891, "structure_is_from": "the Materials Project"}], "energy_above_that_mixture_meV_per_atom": -12}, "structure": {"cell": {"a": 12.497, "b": 13.152, "c": 3.803}, "sites": [["Sc", "4g", 0.1235, 0.1544, 0], ["Sc", "4h", 0.114, 0.9175, 0.5], ["Si", "2a", 0, 0, 0], ["Br", "4g", 0.2457, 0.8284, 0], ["Br", "4h", 0.01, 0.258, 0.5], ["Br", "4h", 0.2412, 0.5791, 0.5]], "relaxed_in": "r²SCAN+rVV10", "before_relaxation": {"source": "a guess, made by putting other elements into another crystal's structure, and relaxing or resizing it with learned potentials", "space_group": "Pbam", "cell": {"a": 12.731, "b": 13.157, "c": 3.821}, "sites": [["Sc", "4g", 0.1287, 0.1488, 0], ["Sc", "4h", 0.1082, 0.9117, 0.5], ["Si", "2a", 0, 0, 0], ["Br", "4g", 0.2303, 0.8151, 0], ["Br", "4h", 0.0238, 0.2571, 0.5], ["Br", "4h", 0.2432, 0.5676, 0.5]]}}, "notes_on_the_results": {"notes": ["Through its 5 Br, Sc1 shares edges with 2 Sc, and corners with 6 Sc (Sc–Br–Sc 83 to 134°). Through its 4 Br, Sc2 shares corners with 8 Sc (Sc–Br–Sc 83 to 134°). That count leaves out Si.", "The formation energy is relative to hcp Sc (ferromagnetic in r²SCAN+rVV10, unlike the real metal; the moments lower that metal by about 40 meV per Sc atom), diamond Si and solid Br₂.", "This is the lowest state found from nine collinear starts. The list's distances and energies, per Sc, are from rougher runs with fewer k-points, on the structure relaxed from parallel spins. With the two compared states relaxed and with the full k-points, the lowest of them loses its moments."]}, "run_times": {"relaxation_and_ground_state": ["The learned potential PET-MAD, first guess at the structure, which DFT may not use (22 atoms): 8 s on 4 vCPUs (AMD EPYC).", "r²SCAN+rVV10 single point, 13 runs: from 12 s (22 atoms, 32 k-points, spin-polarised, light settings) to 49 s (22 atoms, 144 k-points, spin-polarised) on 16 vCPUs, summing to 4.6 min.", "r²SCAN+rVV10 single point (22 atoms, 32 k-points, light settings): 25 s on 4 vCPUs (Intel Xeon).", "r²SCAN+rVV10 relaxation (22 atoms, 56 k-points, 6 steps): 20 s on 16 vCPUs (Intel Xeon).", "r²SCAN+rVV10 single point with band energies (22 atoms, 90 k-points, bands at 94 k-points): 26 s on 16 vCPUs (Intel Xeon).", "Together these used 88 vCPU-minutes."]}}